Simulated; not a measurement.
{"formula": "ThNi2P2", "space_group": "Pnma", "property": "orbital make-up of the electronic states", "method": {"name": "r²SCAN, with Löwdin's projections of the states", "program": "our DFT code", "known_error": "In our tests on 61 crystals, our DFT code and VASP agreed within 0.05 eV on a centre and 1 point on a share nine times in ten, but another choice of orbitals often changes a share by 10 to 60% of itself, and typically moves a centre by 0.1 eV, or by 0.3 for an early metal's d and 0.7 for a metal's p."}, "notes": ["Our DFT code projects the states on free atoms' orbitals, made orthogonal by Löwdin's method, and our own script averages over energy, so counts and shares are approximate.", "A shell's centre is the mean energy of the middle 80% of its filled states, over all its element's atoms, and its marks are the means around their 10% and 90% points. Its count includes its share of the bonds, so a formally empty shell has one too.", "Energies are from the Fermi level, and states are counted down to −12 eV, or −17 for Th 6d and P 3p. A shell may have gaps between its marks, so its centre is a mean and needn't be a level. Weight in a distant band can pull a mark far out, and the centre too.", "Densities of states are of both spins, and are converged to about 5%, except beside narrow peaks and in dips. Those at the Fermi level are averaged over about 0.1 eV, so beside a steep edge they take in its tail.", "The rest of the states lies in shells that aren't named, such as most elements' outer s, or in no orbital, as between the atoms. Most metals' empty p shells aren't projected on, so their neighbours' counts and shares take in part of that weight.", "The d shell of Th is wide enough to take in part of the neighbours' states, so its weight in the filled states and at the Fermi level can be too high.", "The f shell of Th is empty in the free atom, so its count is mixed in from other states, and its weight in the filled states and at the Fermi level depends much on the projection.", "These states are calculated without spin–orbit coupling, which would split Th 5f and Th 6d."], "caution": "The crystal's structure or ground state is in some doubt; see the notes after the results.", "structure": {"cell": {"a": 8.335, "b": 3.902, "c": 9.744}, "sites": [["Th", "4c", 0.2414, 0.25, 0.1698], ["Ni", "4c", 0.0421, 0.25, 0.8794], ["Ni", "4c", 0.0824, 0.25, 0.4508], ["P", "4c", 0.3536, 0.25, 0.4501], ["P", "4c", 0.4731, 0.25, 0.8384]], "relaxed_in": "r²SCAN", "starting_structure": "a calculated one from the Materials Project"}, "values": {"filled_shells": {"Th 6d": {"electrons_per_atom": 2.8, "centre_eV": null, "lower_mark_eV": null, "upper_mark_eV": -0.7}, "Th 5f": {"electrons_per_atom": 0.7, "centre_eV": -2.2, "lower_mark_eV": -6.1, "upper_mark_eV": -0.3}, "Ni 3d": {"electrons_per_atom": 8.8, "centre_eV": -2.48, "lower_mark_eV": -4.5, "upper_mark_eV": -1.0}, "P 3p": {"electrons_per_atom": 3.7, "centre_eV": -4.27, "lower_mark_eV": -6.3, "upper_mark_eV": -1.1}}, "states_at_the_fermi_level_per_eV_per_atom": 0.48, "mean_states_per_eV_per_atom_in_ranges_from_the_fermi_level": {"−1.5 to 0 eV": 0.75, "−0.3 to 0 eV": 0.43, "0 to 0.3 eV": 0.54, "0 to 1.5 eV": 0.35}, "shares_at_the_fermi_level_percent": {"Ni 3d": 44, "P 3p": 27, "Th 5f": 12, "Th 6d": 11, "the rest": 6}, "states_at_the_fermi_level_per_eV_per_atom_of_its_element": {"Th 6d": 0.27, "Th 5f": 0.29, "Ni 3d": 0.53, "P 3p": 0.32}}, "ground_state": {"method": "r²SCAN", "program": "our DFT code", "energy_above_hull_meV_per_atom": 0, "magnetic_order": "none"}, "notes_on_the_results": {"notes": ["Part of Th 6d lies far down, among the s bands, which pull its lower mark down to −10.0 eV, and can pull its centre too, which comes out at −3.69 eV, so neither is given as a value.", "Within 1.5 eV of the Fermi level the density of states, per eV and atom and averaged over about 0.1 eV, is highest (1.09) at the lower end of that range. Within 1.5 eV of the Fermi level it is lowest (0.18) at +0.95 eV.", "The remaining notes are on the crystal's structure and ground state.", "Learned potentials relaxed some other structures of this formula and put them higher, and DFT didn't calculate them, so one may still be lower."]}, "run_times": {"this_property": ["Our DFT code, r²SCAN single point with density of states (20 atoms, 180 k-points, 952-point k-mesh for the density of states): 83 s on 16 vCPUs (AMD EPYC)."]}}